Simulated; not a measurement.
{"material": "amorphous Sb₃₀Se₄₆Te₂₄", "nominal_atomic_percent": {"Sb": 30.0, "Se": 46.0, "Te": 24.0}, "how_its_cells_were_made": "A learned potential (a NEP) cooled 6 melts of about 100 atoms (starting temperature 1200 K) at 0.7 to 2.1 K/ps, under 0.3 GPa, and another, PET-MAD, annealed them. VASP, in r²SCAN+rVV10 without spin, then relaxed each glass's atoms and volume at 0 K. The melts were cooled under a load, which was chosen to bring six trial glasses near their measured densities. So fast a quench leaves more disorder than a real glass has, and the composition may really crystallise or unmix.", "cell": "Number 2 of 6. One cell's values scatter about the glass's.", "atoms_in_the_cell": {"Sb": 30, "Se": 46, "Te": 24}, "structure": {"method": "A learned potential's quench, last relaxed in r²SCAN+rVV10 by our DFT code.", "cubic_cell_side_angstrom": 14.705, "positions_angstrom": {"Sb": [[2.08, 4.31, 8.46], [13.23, 0.23, 10.61], [12.18, 2.07, 1.06], [2.0, 13.18, 10.64], [3.38, 11.36, 5.45], [12.27, 10.23, 4.0], [5.43, 11.92, 12.99], [9.29, 3.25, 13.29], [0.69, 3.56, 4.89], [8.52, 2.58, 7.54], [2.47, 7.33, 5.88], [1.43, 2.52, 0.93], [10.53, 6.12, 10.39], [5.54, 12.63, 9.04], [13.16, 10.84, 9.01], [13.23, 4.63, 13.11], [8.33, 8.73, 3.56], [10.7, 7.6, 6.15], [6.66, 0.06, 4.41], [8.77, 4.37, 2.46], [3.76, 1.08, 6.94], [2.58, 6.72, 11.75], [10.07, 10.73, 11.73], [5.51, 3.74, 10.57], [8.82, 0.49, 1.58], [3.91, 8.9, 0.09], [13.89, 7.63, 11.01], [5.01, 11.8, 2.19], [4.48, 1.1, 14.07], [5.57, 5.96, 4.78]], "Se": [[10.19, 1.89, 3.25], [6.98, 4.41, 8.55], [10.63, 12.88, 2.63], [9.74, 9.99, 5.47], [9.47, 13.82, 6.38], [0.58, 6.08, 7.05], [2.69, 4.42, 12.99], [6.3, 0.24, 7.04], [6.04, 13.83, 0.12], [11.08, 4.43, 0.3], [2.17, 0.18, 0.03], [6.96, 6.39, 1.74], [10.05, 9.29, 1.52], [8.71, 12.9, 11.81], [7.89, 9.19, 11.59], [10.31, 4.47, 7.81], [4.91, 7.68, 12.72], [7.09, 7.37, 6.25], [11.72, 7.39, 12.42], [12.96, 11.93, 5.87], [3.06, 11.17, 13.8], [7.54, 2.73, 0.62], [10.12, 6.8, 3.68], [0.43, 8.14, 13.77], [4.53, 10.45, 10.18], [13.85, 13.33, 8.67], [0.59, 1.48, 3.16], [13.83, 2.09, 13.55], [0.16, 5.17, 10.85], [13.11, 8.25, 5.46], [6.44, 11.08, 7.07], [0.68, 2.05, 6.99], [3.88, 6.15, 9.52], [13.87, 10.87, 11.53], [10.6, 0.54, 14.35], [10.55, 10.6, 9.12], [3.86, 2.03, 9.58], [4.31, 13.98, 11.62], [8.01, 5.45, 12.63], [11.59, 3.84, 11.21], [1.02, 0.86, 10.85], [7.07, 12.25, 3.77], [6.27, 10.08, 0.59], [12.36, 7.06, 8.83], [7.14, 1.73, 11.55], [3.06, 13.23, 8.16]], "Te": [[1.67, 12.58, 3.59], [12.62, 12.88, 12.5], [14.05, 11.63, 0.56], [4.44, 9.37, 3.73], [5.5, 8.99, 8.19], [3.92, 0.31, 3.93], [7.19, 3.66, 4.69], [1.34, 9.79, 6.58], [2.09, 6.81, 3.08], [9.23, 1.36, 10.13], [13.11, 13.67, 2.11], [13.41, 7.76, 0.88], [11.75, 14.13, 5.39], [7.8, 7.83, 9.5], [0.39, 10.19, 2.79], [8.56, 7.13, 14.51], [4.64, 5.09, 14.59], [9.4, 13.42, 9.14], [12.57, 3.98, 5.02], [12.55, 3.07, 7.63], [4.28, 2.93, 1.73], [3.89, 3.99, 6.17], [14.46, 5.57, 2.19], [9.7, 11.63, 0.53]]}}, "density": {"method": "The volume that VASP's r²SCAN+rVV10 gave after the learned potential's quench.", "known_error": "It was about 4% under the measured density in 32 chalcogenide glasses and films.", "g_per_cm3": 5.4}, "thermal_conductivity": {"method": "Calculated by the harmonic theory of Allen and Feldman, in r²SCAN+rVV10 without spin, by our plane-wave PAW DFT code. That relaxed the cell's atoms again at its volume, to 0.003 eV/Å, and found its force constants by perturbation theory, at 300 eV and Γ. They were interpolated to 4×4×4 wavevectors, with the long-ranged forces of the Born charges. A mode's diffusivity sums its couplings to the others by the heat flux, and we gave that sum's delta function a Gaussian's standard deviation of 0.31 meV, which is four spacings of the lower half of the modes. The modes have Bose–Einstein statistics, and the structure is frozen at every temperature. Anharmonicity, the long free paths of sound waves, any electrons' heat and a film's interfaces are left out.", "known_error": "It usually reads low, and it failed its check on changes. For about 35 chalcogenide glasses and films at room temperature, it gave a median of about 0.75 of the measured value, and 0.6 to 1.15 for eight in ten. Most bulk selenides read about 0.7, as did Ge₂Sb₂Te₅, the best-measured film, while one laboratory's films and two Te-rich glasses mostly read high. It followed the changes among bulk Ge–Ga–Se glasses, but among like tellurides it did worse than assuming none. Other temperatures are unchecked, and many such glasses soften or crystallise below 600 K.", "at_300_k_w_per_m_k": 0.165, "along_x_y_and_z_at_300_k_w_per_m_k": [0.154, 0.163, 0.177], "by_temperature_w_per_m_k": {"100 K": 0.15, "150 K": 0.159, "200 K": 0.162, "250 K": 0.164, "300 K": 0.165, "400 K": 0.166, "500 K": 0.166, "600 K": 0.166}}, "notes_on_the_results": {"remarks": ["1 of the 6 melts showed Bragg peaks at first, and ended amorphous only when cooled again, faster."]}, "run_times": ["r²SCAN+rVV10 relaxation, perturbation theory with a field and Allen–Feldman sums in our DFT code (100 atoms): 1,189 s on 16 vCPUs (AMD EPYC)."]}